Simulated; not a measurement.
{"formula": "NaNO2", "space_group": "Imm2", "property": "relaxed structure and formation energy", "method": {"name": "r²SCAN", "program": "dft", "known_error": "On oxides and halides in our tests, it missed measured formation enthalpies by 0.07 eV per atom and volumes by 1% on average. Its competing phases and elements may have used one too. Put on one zero, their energies agreed within 0.13 meV per atom in nine of ten, but about one magnetic run in fifty ended in another state."}, "notes": ["A learned potential took the relaxation's first steps, and DFT finished it. No distortion of lower symmetry was looked for, except any that an order of spins or orbitals brings, so the crystal may be unstable against one.", "The hull is built from a list of measured and predicted phases of these elements, in the same method. Most of those were relaxed by a learned potential and then loosely by DFT, which in a few left the potential's cell as it was.", "The formation energy is relative to bcc Na, N₂ molecules and O₂ molecules.", "The gap in r²SCAN is typically 20 to 30% too narrow, by our tests."], "values": {"formation_energy_eV_per_atom": -0.933, "energy_above_hull_meV_per_atom": 29, "cohesive_energy_eV_per_atom": 3.82, "band_gap_eV": 2.86, "gap_is_direct": false, "least_direct_gap_eV": 3.03, "density_g_per_cm3": 2.21, "volume_Å3_per_atom": 12.96, "magnetic_order": "none", "dimensions_of_bonding": 3, "is_polar": true, "nearest_neighbours_Å": {"N–O": 1.26, "Na–O": 2.44}, "neighbours": {"Na": "6 O (4 at 2.44 and 2 at 2.51 Å) and 1 N at 2.56 Å [1 more N at 2.96 Å]", "N": "2 O at 1.26 Å (114° apart) and 1 Na at 2.56 Å", "O": "1 N at 1.26 Å and 3 Na (2 at 2.44 and 1 at 2.51 Å)"}, "shortest_distances_of_other_pairs_Å": {"Na–Na": 3.49}, "lowest_mixture_of_other_formulas": [{"formula": "NaNO3", "space_group": "R-3c", "share_of_atoms": 0.5, "formation_energy_eV_per_atom": -1.001, "structure_is_from": "the Materials Project"}, {"formula": "Na3NO4", "space_group": "Pbca", "share_of_atoms": 0.4, "formation_energy_eV_per_atom": -1.149, "structure_is_from": "the Materials Project"}, {"formula": "N2", "space_group": "Pa-3", "share_of_atoms": 0.1, "formation_energy_eV_per_atom": -0.016, "structure_is_from": "the Materials Project"}], "energy_above_that_mixture_meV_per_atom": 29}, "measured": ["Measured at 30 K: a = 3.502 Å, b = 5.379 Å and c = 5.521 Å (Gohda et al., Acta Crystallographica B, 2000; COD 2101996). The relaxed volume is 0.3% smaller. In the measured cell, the relaxed fractional coordinates put every atom within 0.01 Å of its measured place.", "The measured enthalpy of formation is −0.929 eV per atom, at 298 K, taken here to be of the form with space group Imm2 (quoted by Stern, Journal of Physical and Chemical Reference Data, 1972).", "The measured optical gap is 3.22 eV, at 77 K, from absorption spectra, taken here to be of the form with space group Imm2 (quoted by Ekuma et al., arXiv:1208.5710, 2012).", "The measured bulk modulus is 21.9 GPa, by x-ray diffraction under pressure, on a single crystal (Hazen and Finger, Journal of Applied Physics, 1979).", "The measured Debye temperature is 302 K, from the heat capacity, on a single crystal (Lawless, Physical Review B, 1982).", "The measured highest Raman-active phonon that isn't an LO mode is 1327 cm⁻¹, at room temperature, by Raman scattering (Chen et al., arXiv:2511.01389, 2025).", "The measured refractive index is 1.345, for light polarised along a, at room temperature, by minimum deviation, on a single crystal (Hirotsu et al., Journal of the Physical Society of Japan, 1968). In this crystal's measurements, a, b and c should be those of about 3.50, 5.38 and 5.52 Å. They haven't been renamed to suit the calculated cell, which may name its axes otherwise, as may the papers.", "The measured refractive index is 1.655, for light polarised along b, at room temperature, by minimum deviation, on a single crystal (Hirotsu et al., Journal of the Physical Society of Japan, 1968). In this crystal's measurements, a, b and c should be those of about 3.50, 5.38 and 5.52 Å. They haven't been renamed to suit the calculated cell, which may name its axes otherwise, as may the papers.", "The measured refractive index is 1.413, for light polarised along c, at room temperature, by minimum deviation, on a single crystal (Hirotsu et al., Journal of the Physical Society of Japan, 1968). In this crystal's measurements, a, b and c should be those of about 3.50, 5.38 and 5.52 Å. They haven't been renamed to suit the calculated cell, which may name its axes otherwise, as may the papers.", "A measured enthalpy of formation is usually for about 298 K, and from the elements in their standard states. It includes zero-point motion and the heat that the compound and its elements take up from 0 K, which a calculated formation energy leaves out.", "Measured: density 2.168 g/cm³ (body-centered orthorhombic).", "Measured: density 2.17 g/cm³ (orthorhombic, 273 K).", "Measured: formation enthalpy -358.7 kJ/mol (298 K).", "Measured: formation enthalpy -0.93 eV/atom (rhombic, 298 K).", "Measured: optical gap 3.22 eV (77 K, optical absorption onset).", "Measured: optical gap 3.14 eV (single crystal, 298 K, approximate, optical absorption edge).", "Measured: optical gap 3.14 eV (293.15 K, optical absorption edge).", "Measured: volume 13.00 Å³/atom (30 K, diffraction).", "Measured: volume 13.92 Å³/atom (diffraction).", "Measured: volume 13.83 Å³/atom (diffraction)."], "structure": {"cell": {"a": 3.489, "b": 5.388, "c": 5.515}, "sites": [["Na", "2a", 0, 0, 0], ["N", "2a", 0, 0, 0.464], ["O", "4d", 0, 0.196, 0.5876]], "relaxed_in": "r²SCAN", "before_relaxation": {"source": "a measured one from the Crystallography Open Database", "space_group": "Imm2", "cell": {"a": 3.502, "b": 5.379, "c": 5.521}, "sites": [["Na", "2a", 0, 0, 0], ["N", "2a", 0, 0, 0.4656], ["O", "4d", 0, 0.1965, 0.5883]]}}, "notes_on_the_results": {"notes": ["Through its 6 O, Na shares edges with 2 Na, and corners with 8 Na (Na–O–Na 118°). That count leaves out N.", "Another structure of this formula, one from the Materials Project in space group P2_1/m, lies 11 meV per atom above the crystal.", "The relaxed crystal is itself among the listed phases, one from the Materials Project, and the Materials Project or the COD lists a sample in its space group.", "No moments survive from a start with parallel spins.", "The band gap is indirect, from the zone-boundary point k = (0.5, 0.5, 0.5) to a point near k = (0.44, 0, 0). The least direct gap lies at a point near k = (0.47, 0, 0.03). Here k is in the reciprocal axes of the conventional cell."]}, "run_times": {"relaxation_and_ground_state": ["The learned potential PET-MAD, first guess at the structure, which DFT may not use (4 atoms): 13 s on 4 vCPUs (Intel Xeon).", "r²SCAN single point, 2 runs (4 atoms): 6 s (180 k-points, spin-polarised) and 9 s (768 k-points) on 4 vCPUs (AMD EPYC).", "r²SCAN relaxation (4 atoms, 180 k-points, 6 steps): 8 s on 4 vCPUs (AMD EPYC).", "r²SCAN single point with band energies, 3 runs (4 atoms, 180 k-points): from 4 s (bands at 22 k-points) to 7 s (bands at 196 k-points) on 4 vCPUs (AMD EPYC), summing to 16 s.", "Together these used 3.5 vCPU-minutes."]}}